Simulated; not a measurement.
{"formula": "C6H5FN2O", "space_group": "P2_1/c", "property": "Bader charges", "method": {"name": "r²SCAN+rVV10, with Bader's analysis of the density", "program": "our DFT code", "known_error": "In our tests on over 100 crystals, our DFT code's and VASP's mean charges of an element differed by 0.01 e in the median, and by about 0.3 e at most, in perchlorates, where our DFT code's match a calculation with all the electrons."}, "notes": ["Sites are numbered by element in the order of the structure's list, and are given only where an element's atoms differ by 0.05 e or more.", "A Bader charge is not an oxidation state: in a salt it's usually smaller, and in an alloy it also counts how the atoms share the space.", "Our own script averages the atoms' charges, and gives any maximum of the density on a bond between two like atoms of a non-metal or metalloid to those atoms.", "The remaining notes are on the crystal's structure and ground state.", "In a crystal of molecules, the gap in r²SCAN+rVV10 was typically 35 to 45% narrower than by G₀W₀ in our tests."], "structure": {"cell": {"a": 7.747, "b": 8.455, "c": 8.88, "beta": 89.44}, "sites": [["C", "4e", 0.008, 0.2319, 0.3242], ["C", "4e", 0.1458, 0.2492, 0.4333], ["C", "4e", 0.2057, 0.1045, 0.9836], ["C", "4e", 0.3373, 0.122, 0.5834], ["C", "4e", 0.3384, 0.1007, 0.0872], ["C", "4e", 0.4092, 0.241, 0.1397], ["H", "4e", 0.0422, 0.6137, 0.1972], ["H", "4e", 0.1487, -0.0036, 0.9419], ["H", "4e", 0.1874, 0.5755, 0.9003], ["H", "4e", 0.3859, -0.0115, 0.1286], ["H", "4e", 0.5139, 0.2449, 0.2191], ["O", "4e", 0.172, 0.6787, 0.8475], ["N", "4e", 0.0437, 0.6457, 0.7468], ["N", "4e", 0.2136, 0.1124, 0.4844], ["F", "4e", 0.3967, 0.5183, 0.1323]], "relaxed_in": "r²SCAN+rVV10", "starting_structure": "a measured one from the Crystallography Open Database"}, "values": {"mean_charges_e": {"C": 0.4, "H": 0.21, "O": -0.78, "N": -0.98, "F": -0.69}, "charges_of_unlike_sites_e": {"C1": 0.66, "C2": 0.54, "C3": 0.0, "C4": 1.15, "C5": -0.02, "C6": 0.04, "H1": 0.13, "H2": 0.1, "H3": 0.62, "H4": 0.08, "H5": 0.12, "N1": -0.63, "N2": -1.33}, "mean_basin_volumes_Å3": {"C": 9.5, "H": 5.2, "O": 16.5, "N": 13.6, "F": 15.8}}, "ground_state": {"method": "r²SCAN+rVV10", "program": "our DFT code", "energy_above_hull_meV_per_atom": 389, "magnetic_order": "none"}, "notes_on_the_results": {"notes": ["The remaining notes are on the crystal's structure and ground state.", "Its volume ends 8% smaller than in the measured structure from which it began. The calculation leaves out thermal and zero-point expansion."]}, "run_times": {"this_property": ["Our DFT code, r²SCAN+rVV10 single point with Bader charges (60 atoms, 72 k-points): 18 s on 16 vCPUs (AMD EPYC)."]}}